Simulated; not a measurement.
{"formula": "BaAu2Zn9", "space_group": "I4_1/amd", "property": "orbital make-up of the electronic states", "method": {"name": "r²SCAN, with Löwdin's projections of the states", "program": "our DFT code", "known_error": "In our tests on 61 crystals, our DFT code and VASP agreed within 0.05 eV on a centre and 1 point on a share nine times in ten, but another choice of orbitals often changes a share by 10 to 60% of itself, and typically moves a centre by 0.1 eV, or by 0.3 for an early metal's d and 0.7 for a metal's p."}, "notes": ["Our DFT code projects the states on free atoms' orbitals, made orthogonal by Löwdin's method, and our own script averages over energy, so counts and shares are approximate.", "A shell's centre is the mean energy of the middle 80% of its filled states, over all its element's atoms, and its marks are the means around their 10% and 90% points. Its count includes its share of the bonds, so a formally empty shell has one too.", "In our tests against measurement (in arXiv:1505.05245 and arXiv:2007.11150), r²SCAN put the d states of Zn and Cd 1.6 to 3.2 eV too high.", "Energies are from the Fermi level, and states are counted down to −12 eV, or −17 for Ba 5p and Zn 3d. A shell may have gaps between its marks, so its centre is a mean and needn't be a level. Weight in a distant band can pull a mark far out, and the centre too.", "Densities of states are of both spins, and are converged to about 5%, except beside narrow peaks and in dips. Those at the Fermi level are averaged over about 0.1 eV, so beside a steep edge they take in its tail.", "The empty d shell of Ba is projected on for the shares, and not for the counts.", "The d shell of Ba is wide enough to take in part of the neighbours' states, so its weight at the Fermi level can be too high.", "These states are calculated without spin–orbit coupling, which would split Au 5d and Ba 5p."], "caution": "Some of these results are doubtful; see the notes after them.", "values": {"filled_shells": {"Ba 5p": {"electrons_per_atom": 6.0, "centre_eV": -13.42, "lower_mark_eV": -13.5, "upper_mark_eV": -12.8}, "Au 5d": {"electrons_per_atom": 9.8, "centre_eV": -5.18, "lower_mark_eV": -7.2, "upper_mark_eV": -4.0}, "Zn 3d": {"electrons_per_atom": 10.0, "centre_eV": -7.5, "lower_mark_eV": -8.1, "upper_mark_eV": -6.9}}, "states_at_the_fermi_level_per_eV_per_atom": 0.32, "mean_states_per_eV_per_atom_in_ranges_from_the_fermi_level": {"−1.5 to 0 eV": 0.34, "−0.3 to 0 eV": 0.37, "0 to 0.3 eV": 0.25, "0 to 1.5 eV": 0.22}, "shares_at_the_fermi_level_percent": {"Ba 5d": 23, "Au 5d": 3, "Zn 3d": 1, "the rest": 73}, "states_at_the_fermi_level_per_eV_per_atom_of_its_element": {"Ba 5d": 0.87, "Au 5d": 0.062, "Zn 3d": 0.006}}, "structure": {"origin_choice": 2, "cell": {"a": 10.881, "c": 6.98}, "sites": [["Ba", "4a", 0, 0.75, 0.125], ["Au", "8d", 0, 0, 0.5], ["Zn", "4b", 0, 0.25, 0.375], ["Zn", "32i", 0.1247, 0.0404, 0.1824]], "relaxed_in": "r²SCAN", "starting_structure": "a calculated one from the Alexandria database"}, "ground_state": {"method": "r²SCAN", "program": "our DFT code", "energy_above_hull_meV_per_atom": 23, "magnetic_order": "none"}, "notes_on_the_results": {"notes": ["Within 1.5 eV of the Fermi level the density of states, per eV and atom and averaged over about 0.1 eV, is highest (0.50) at −0.40 eV. It stays above half of that from −1.78 to +0.13 eV, which reaches beyond those 1.5 eV. Within 1.5 eV of the Fermi level it is lowest (0.17) at +0.95 eV.", "The rest of the states lies in shells that aren't named, such as most elements' outer s, or in no orbital, as between the atoms. At the Fermi level it is so large that the named shells are a poor description. Most metals' empty p shells aren't projected on, so their neighbours' counts and shares take in part of that weight."]}, "run_times": {"this_property": ["Our DFT code, r²SCAN single point with density of states, 2 runs (24 atoms, 6×6×6 k-mesh, 11×11×11 k-mesh for the density of states): 45 to 58 s each on 16 vCPUs (AMD EPYC).", "Of these, the runs added for the analysis of the shells (methods run: r²SCAN) used 12 vCPU-minutes.", "Of these, the runs added for the analysis of the Fermi level (methods run: r²SCAN) used 15 vCPU-minutes.", "A calculation may also rest on runs that weren't added for it."]}}